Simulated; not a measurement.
{"formula": "MnPd3", "space_group": "I4/mmm", "property": "phonon-limited electrical resistivity", "method": {"name": "Harmonic phonons and their coupling to each spin's electrons by linear response in PBEsol, without spin–orbit coupling, and then the Boltzmann equation with the spins held in the ground state's order, whose result our own script scales to the converged plasma energies", "program": "dft", "known_error": "It leaves out magnons and disorder of the spins, and in our tests it gave 0.24 to 0.79 times the measured resistivities of seven magnets that are ordered at 300 K, and Fe's current a polarisation of 21%, against 77% measured in a film (arXiv:2412.20531)."}, "notes": ["The mesh of phonons stands for a supercell 12 Å wide.", "The resistivity that is given without an axis is the inverse of the conductivity's mean over directions, any mean free path is a mean too, and each plasma energy a root mean square.", "Magnons and disorder of the spins are left out. They add to the resistivity and mix the two spins' currents, the more so the nearer the ordering temperature is, which isn't calculated here.", "A magnet's phonons are interpolated plainly, with no correction from the mesh for the Fermi surface, which can put λ a fifth or more off.", "These numbers are for spins that are held in order, which can itself make directions differ. If the real crystal orders only below 300 K, or not at all, then at 300 K its current isn't polarised, and any disordered moments may scatter more than the phonons do.", "It's in PBEsol since the DFT code's linear response in r²SCAN doesn't take magnets.", "The remaining notes are on the crystal's structure and ground state.", "r²SCAN can give a metal moments that are too large, or that the real one lacks, and can choose the wrong order."], "caution": "Some of these results are doubtful; see the notes after them.", "values": {"resistivity_300K_microohm_cm": 17, "resistivity_by_axis_300K_microohm_cm": {"a": 12, "c": 55}, "current_weighted_mean_free_path_300K_nm": 11, "size_of_the_currents_spin_polarisation_percent": 0, "carriers_by_spin": {"each": {"plasma_energy_eV": 2.6, "states_at_fermi_level_per_eV_per_atom": 0.43, "electron_phonon_coupling_lambda": 0.21, "transport_electron_phonon_coupling": 0.21}}}, "structure": {"cell": {"a": 3.897, "c": 15.654}, "sites": [["Mn", "4e", 0, 0, 0.1243], ["Pd", "4c", 0, 0.5, 0], ["Pd", "4d", 0, 0.5, 0.25], ["Pd", "4e", 0, 0, 0.3749]], "relaxed_in": "r²SCAN", "starting_structure": "a measured one from the Crystallography Open Database"}, "measured": ["The measured Néel temperature is 200 K, with a long-range order parameter of 0.85, by neutron diffraction, on a powder (Rodic et al., Solid State Communications, 1991)."], "ground_state": {"method": "r²SCAN", "program": "dft", "energy_above_hull_meV_per_atom": 0, "magnetic_order": "antiferromagnetic"}, "notes_on_the_results": {"notes": ["The values aren't for the structure given, but for the one to which it relaxes again in PBEsol, where its volume is 3.7% smaller. The moments within its atoms' spheres are 9% below the ground state's.", "The two spins conduct alike along every direction, so the current isn't polarised.", "Any mean free path isn't scaled to the converged plasma energies, and its convergence wasn't checked. With an eighth of the points on the mesh for the Fermi surface, the resistivity differs by up to 4%. For any spin that carries much of the current, the full mesh's density of states is within 3% of the converged one. The phonons' own mesh wasn't refined. The phonons were calculated directly at none of the wavevectors that would double the magnetic cell, so an instability there could be missed."]}, "run_times": {"this_property": ["PBEsol single point, 2 runs (16 atoms, spin-polarised): 13 s (32 k-points) and 38 s (392 k-points) on 4 vCPUs (AMD EPYC).", "PBEsol relaxation (16 atoms, 196 k-points, spin-polarised, 7 steps): 18 s on 16 vCPUs (AMD EPYC).", "PBEsol DFPT electron–phonon coupling with its ground state and Boltzmann resistivity (16 atoms, 243 k-points, 9-point q-mesh, 4,608-point fine k- and q-mesh, spin-polarised): 2.2 h on 60 vCPUs (Intel Xeon).", "Together these used 131 vCPU-hours."]}}